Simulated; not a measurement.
{"formula": "Cs2HfO3", "space_group": "Cmcm", "property": "effective masses", "method": {"name": "r²SCAN without spin–orbit coupling or phonons, as the bare bands' conductivity masses, averaged over each edge's carriers at 300 K", "program": "The DFT code and BoltzTraP2 26.3.1", "known_error": "We have no test on bands as narrow as its holes', whose masses depend strongly on the functional, and whose real carriers often hop as small polarons, while in our tests the electrons' masses of 12 semiconductors were 8% off HSE06's."}, "notes": ["A carrier's mass is the harmonic mean over directions.", "The distance to the next band is the least at one k-point, among the states within 0.1 eV of the edge.", "Coordinates of k are in the reciprocal axes of the conventional cell.", "The remaining notes are on the crystal's structure and ground state.", "The gap in r²SCAN is typically 20 to 30% too narrow, by our tests."], "caution": "Some of these results are doubtful; see the notes after them.", "structure": {"cell": {"a": 11.332, "b": 7.737, "c": 5.893}, "sites": [["Cs", "8g", 0.1628, 0.146, 0.25], ["Hf", "4c", 0, 0.5817, 0.25], ["O", "4c", 0, 0.8284, 0.25], ["O", "8e", 0.3831, 0, 0]], "relaxed_in": "r²SCAN", "starting_structure": "a calculated one from the Materials Project"}, "values": {"electron_mass_mₑ": 0.86, "electron_masses_by_direction_mₑ": {"along a": 0.62, "along c": 0.63, "along b": 3.7}, "electron_density_of_states_mass_mₑ": 1.0, "effective_density_of_conduction_states_at_300_K_per_cm3": 2.7e+19, "conduction_bottom_at": "zone-boundary point k = (1, 0, 0)", "distance_to_the_next_conduction_band_eV": 0.45, "hole_mass_mₑ": 4.1, "hole_masses_by_direction_mₑ": {"along c": 2.4, "along b": 4.0, "along a": 15}, "hole_density_of_states_mass_mₑ": 7.4, "effective_density_of_valence_states_at_300_K_per_cm3": 5.1e+20, "valence_top_at": "zone-boundary point k = (1, 0, 0)", "distance_to_the_next_valence_band_eV": 0.0}, "ground_state": {"method": "r²SCAN", "program": "dft", "energy_above_hull_meV_per_atom": 0, "magnetic_order": "none"}, "notes_on_the_results": {"notes": ["HSE06 puts the conduction bottom at Γ, so the electrons' masses may differ from these."]}, "run_times": {"this_property": ["r²SCAN single point with band energies, 2 runs (12 atoms, 36 k-points): 11 s (bands at 45 k-points) and 25 s (bands at 65 k-points) on 4 vCPUs.", "r²SCAN single point with band energies, 4 runs (12 atoms, 36 k-points): from 8 s (bands at 253 k-points) to 12 s (bands at 320 k-points) on 16 vCPUs (AMD EPYC), summing to 39 s.", "BoltzTraP2, band interpolation and Boltzmann transport (12 atoms, 7 bands, 584 irreducible k-points): 14 s on 4 vCPUs (AMD EPYC).", "Together these used 14 vCPU-minutes."]}}